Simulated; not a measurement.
{"formula": "Al4CON2", "space_group": "I-42m", "property": "Seebeck coefficient against doping and temperature", "of": {"carriers": "holes"}, "method": {"name": "Boltzmann equation at a constant relaxation time, on HSE06's bands with spin–orbit coupling, as our own script fitted them to its levels and r²SCAN's", "program": "The DFT code and BoltzTraP2 26.3.1", "known_error": "In our only tests with gaps over 1 eV in r²SCAN, on three oxides and TiCoSb, whose gaps reach 2.2 eV, it fell short of all 14 measured coefficients, typically by a third."}, "notes": ["BoltzTraP2 interpolated the bands from 172 k-points that symmetry leaves distinct, and misses further points near the edges by about 1 meV.", "Each mass is that of one parabolic band with as many holes and the same conductivity or Seebeck coefficient.", "The values without an axis are for grains of all orientations side by side.", "While one sign of carrier conducts, the coefficient depends on how the relaxation time changes with energy, and not on its length. The second set of values has scattering in proportion to the density of states, which in doped crystals missed measurements by more, nearly always falling short, and sometimes had the wrong sign.", "Doping only moves the Fermi level in the static crystal's bands, which is crude at 10²¹ per cm³. Phonon drag and polarons are left out, and whether the crystal can be so doped or so heated isn't calculated.", "The remaining notes are on the crystal's structure and ground state.", "The gap in r²SCAN is typically 20 to 30% too narrow, by our tests."], "caution": "Some of these results are doubtful; see the notes after them.", "values": {"net_doping_per_cm3": [1e+18, 1e+19, 1e+20, 1e+21], "seebeck_coefficient_microvolt_per_K": {"300 K": [593, 396, 205, 64], "600 K": [683, 485, 289, 118], "900 K": [737, 539, 342, 159]}, "seebeck_coefficient_with_scattering_by_density_of_states_microvolt_per_K": {"300 K": [545, 348, 163, 39], "600 K": [633, 435, 240, 73], "900 K": [681, 483, 286, 102]}, "seebeck_coefficient_by_axis_microvolt_per_K": {"a": {"300 K": [597, 400, 209, 67], "600 K": [688, 490, 294, 120], "900 K": [741, 543, 346, 162]}, "c": {"300 K": [590, 392, 201, 62], "600 K": [678, 480, 285, 115], "900 K": [733, 535, 338, 157]}}, "conductivity_over_relaxation_time_1e18_per_ohm_m_s": {"300 K": [0.029, 0.29, 2.8, 26], "600 K": [0.027, 0.27, 2.6, 24], "900 K": [0.024, 0.24, 2.3, 21]}, "conductivity_over_relaxation_time_by_axis_1e18_per_ohm_m_s": {"a": {"300 K": [0.02, 0.2, 2.0, 20], "600 K": [0.02, 0.2, 2.0, 19], "900 K": [0.018, 0.18, 1.8, 16]}, "c": {"300 K": [0.045, 0.45, 4.4, 37], "600 K": [0.04, 0.4, 4.0, 35], "900 K": [0.035, 0.35, 3.5, 31]}}, "fermi_level_below_the_valence_band_top_eV": {"300 K": [-0.11, -0.05, 0.01, 0.15], "600 K": [-0.28, -0.17, -0.04, 0.14], "900 K": [-0.48, -0.3, -0.12, 0.1]}, "conductivity_mass_in_electron_masses": {"300 K": [0.98, 0.99, 1.0, 1.1], "600 K": [1.1, 1.1, 1.1, 1.2], "900 K": [1.2, 1.2, 1.2, 1.3]}, "seebeck_mass_in_electron_masses": {"300 K": [2.2, 2.2, 2.2, 2.2], "600 K": [2.2, 2.2, 2.2, 2.2], "900 K": [2.2, 2.2, 2.2, 2.2]}, "highest_power_factor_over_relaxation_time_1e10_W_per_m_K2_s": {"300 K": 13, "600 K": 34, "900 K": 54}, "doping_at_that_power_factor_per_cm3": {"300 K": 3e+20, "600 K": 7e+20, "900 K": 1e+21}, "seebeck_coefficient_at_that_power_factor_microvolt_per_K": {"300 K": 138, "600 K": 142, "900 K": 159}, "gap_of_these_bands_eV": 3.02}, "structure": {"cell": {"a": 4.391, "c": 8.96}, "sites": [["Al", "8i", 0.2441, 0.2441, 0.1277], ["C", "2a", 0, 0, 0], ["O", "2b", 0, 0, 0.5], ["N", "4d", 0, 0.5, 0.25]], "relaxed_in": "r²SCAN", "starting_structure": "a calculated one from the Alexandria database"}, "ground_state": {"method": "r²SCAN", "program": "dft", "energy_above_hull_meV_per_atom": 72, "magnetic_order": "none"}, "notes_on_the_results": {"notes": ["The bands are r²SCAN's, corrected by a fit to HSE06's own levels at 60 k-points. Near the edges the fit misses a point that is left out of it by about 1 meV, on average.", "The bands have a gap of 3.02 eV, against a gap of 2.48 eV in r²SCAN with spin–orbit coupling.", "Within 0.3 eV of their top, the valence bands have maxima at the zone-boundary point k = (0.5, 0.5, 0) (2 valleys). Here k is in the reciprocal axes of the conventional cell. Valleys with a barrier of under 15 meV between them count as one.", "The highest power factor is sought among the dopings of 10¹⁷ to 10²¹ per cm³ that give the coefficient the carriers' own sign, and leave the Fermi level within 0.5 eV of the gap. At 900 K it is still rising at one of those limits."]}, "run_times": {"this_property": ["r²SCAN+SOC single point with band energies, 3 runs (8 atoms, 128 k-points): from 5 s (bands at 50 k-points) to 10 s (bands at 112 k-points) on 16 vCPUs (AMD EPYC), summing to 22 s.", "r²SCAN+SOC single point with band energies (8 atoms, 128 k-points, bands at 12 k-points): 10 s on 4 vCPUs (AMD EPYC).", "Gaussian-process model of a hybrid's correction to the bands, 3 runs: 1 to 2 s each on 4 vCPUs (AMD EPYC), summing to 4 s.", "HSE06+SOC single point with band energies, 2 runs (8 atoms, 75 k-points, light settings): 22 s (bands at 20 k-points) and 32 s (bands at 28 k-points) on 16 vCPUs (AMD EPYC).", "BoltzTraP2, band interpolation and Boltzmann transport (8 atoms, 10 bands, 172 irreducible k-points): 7 s on 4 vCPUs (AMD EPYC).", "BoltzTraP2, band interpolation and search for valleys (8 atoms, 10 bands, 172 irreducible k-points): 3 s on 4 vCPUs (AMD EPYC).", "Together these used 22 vCPU-minutes."]}}